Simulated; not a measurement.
{"formula": "Ag8SiTe6", "space_group": "Pmn2_1", "property": "Bader charges", "method": {"name": "r²SCAN+rVV10, with Bader's analysis of the density", "program": "our DFT code", "known_error": "In our tests on over 100 crystals, our DFT code's and VASP's mean charges of an element differed by 0.01 e in the median, and by about 0.3 e at most, in perchlorates, where our DFT code's match a calculation with all the electrons."}, "notes": ["Sites are numbered by element in the order of the structure's list, and are given only where an element's atoms differ by 0.05 e or more.", "A Bader charge is not an oxidation state: in a salt it's usually smaller, and in an alloy it also counts how the atoms share the space.", "Our own script averages the atoms' charges, and gives any maximum of the density on a bond between two like atoms of a non-metal or metalloid to those atoms.", "The values leave out spin–orbit coupling.", "The remaining notes are on the crystal's structure and ground state.", "r²SCAN+rVV10 puts Cu's and Ag's filled d levels too high, so such a compound's gap is typically 0.6 to 1.1 eV too narrow, and can close.", "With spin–orbit coupling a gap in r²SCAN+rVV10 is usually too narrow, so it needn't be nearer the real one than the gap without."], "caution": "The crystal's structure or ground state is in some doubt; see the notes after the results.", "structure": {"cell": {"a": 8.19, "b": 8.091, "c": 11.603}, "sites": [["Ag", "2a", 0, 0.0925, 0], ["Ag", "2a", 0, 0.2219, 0.4176], ["Ag", "4b", 0.1805, 0.6509, 0.1275], ["Ag", "4b", 0.1878, 0.0189, 0.2126], ["Ag", "4b", 0.2118, 0.6033, 0.8014], ["Si", "2a", 0, 0.7467, 0.4736], ["Te", "2a", 0, -0.0031, 0.5978], ["Te", "2a", 0, 0.308, 0.1865], ["Te", "2a", 0, 0.4904, 0.5931], ["Te", "2a", 0, 0.7663, 0.9461], ["Te", "4b", 0.2447, 0.2508, 0.8559]], "relaxed_in": "r²SCAN+rVV10", "starting_structure": "a calculated one from the Alexandria database"}, "values": {"mean_charges_e": {"Ag": 0.17, "Si": 1.03, "Te": -0.39}, "charges_of_unlike_sites_e": {"Te1": -0.45, "Te2": -0.23, "Te3": -0.51, "Te4": -0.31, "Te5": -0.43}, "mean_basin_volumes_Å3": {"Ag": 21.5, "Si": 14.6, "Te": 32.9}}, "ground_state": {"method": "r²SCAN+rVV10", "program": "our DFT code", "energy_above_hull_meV_per_atom": 0, "magnetic_order": "none"}, "notes_on_the_results": {"notes": ["The remaining notes are on the crystal's structure and ground state.", "Learned potentials relaxed some other structures of this formula and put them higher, and DFT didn't calculate them, so one may still be lower.", "The ground state's band edges weren't searched for again with spin–orbit coupling, so its gap with that may be too wide."]}, "run_times": {"this_property": ["Our DFT code, r²SCAN+rVV10 single point with Bader charges (30 atoms, 72 k-points): 2.1 min on 16 vCPUs (Intel Xeon)."]}}